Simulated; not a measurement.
{"formula": "C7H7AgO3S", "space_group": "P2_1/c", "property": "electric field gradients and quadrupole couplings", "method": {"name": "r²SCAN+rVV10", "program": "dft", "known_error": "In our tests on 74 crystals, 83 quadrupole couplings of various elements lay typically 10% from the measured ones, and within 25% four times in five, though small ones can be far off."}, "notes": ["The gradients are for atoms at rest. Vzz is the tensor's principal value of largest size. A coupling is the size of eQVzz/h, for the isotope's tabulated quadrupole moment Q (Stone, IAEA, INDC(NDS)-0833, 2021). A site's number counts its element's sites in the structure's order.", "Our tests had no ²H. Where water or a CH₃, NH₃ or NH₄ group turns, a measured coupling is an average, and can be far smaller.", "The remaining notes are on the crystal's structure and ground state.", "r²SCAN+rVV10 puts Cu's and Ag's filled d levels too high, so such a compound's gap is typically 0.6 to 1.1 eV too narrow, and can close."], "caution": "Some of these results are doubtful; see the notes after them.", "structure": {"cell": {"a": 15.261, "b": 5.862, "c": 8.46, "beta": 94.48}, "sites": [["Ag", "4e", 0.0354, 0.1243, 0.2983], ["H", "4e", 0.1639, 0.0837, 0.59], ["H", "4e", 0.2794, 0.5627, 0.3169], ["H", "4e", 0.2911, 0.1701, 0.0609], ["H", "4e", 0.4073, 0.6874, 0.785], ["H", "4e", 0.4255, 0.1736, 0.7778], ["H", "4e", 0.4384, 0.117, 0.9828], ["H", "4e", 0.4966, 0.1546, 0.4018], ["C", "4e", 0.2145, 0.6926, 0.956], ["C", "4e", 0.217, 0.0236, 0.5233], ["C", "4e", 0.283, 0.7299, 0.3712], ["C", "4e", 0.2894, 0.1623, 0.5064], ["C", "4e", 0.3543, 0.6283, 0.8531], ["C", "4e", 0.3585, 0.09, 0.4199], ["C", "4e", 0.434, 0.2461, 0.3951], ["O", "4e", 0.0456, 0.7154, 0.9791], ["O", "4e", 0.1154, 0.0193, 0.8388], ["O", "4e", 0.1385, 0.5081, 0.6283], ["S", "4e", 0.1226, 0.6304, 0.4782]], "relaxed_in": "r²SCAN+rVV10", "starting_structure": "a measured one from the Crystallography Open Database"}, "values": {"sites": {"Ag": {"Vzz_1e21_V_per_m2": -6.09, "asymmetry": 0.81}, "H1": {"Vzz_1e21_V_per_m2": 2.82, "asymmetry": 0.06, "isotope": "2H", "quadrupole_coupling_size_MHz": 0.195, "highest_NQR_line_MHz": 0.149}, "H2": {"Vzz_1e21_V_per_m2": 2.86, "asymmetry": 0.05, "isotope": "2H", "quadrupole_coupling_size_MHz": 0.198, "highest_NQR_line_MHz": 0.151}, "H3": {"Vzz_1e21_V_per_m2": 2.83, "asymmetry": 0.05, "isotope": "2H", "quadrupole_coupling_size_MHz": 0.196, "highest_NQR_line_MHz": 0.149}, "H4": {"Vzz_1e21_V_per_m2": 2.89, "asymmetry": 0.07, "isotope": "2H", "quadrupole_coupling_size_MHz": 0.199, "highest_NQR_line_MHz": 0.153}, "H5": {"Vzz_1e21_V_per_m2": 2.74, "asymmetry": 0.02, "isotope": "2H", "quadrupole_coupling_size_MHz": 0.19, "highest_NQR_line_MHz": 0.143}, "H6": {"Vzz_1e21_V_per_m2": 2.81, "asymmetry": 0.04, "isotope": "2H", "quadrupole_coupling_size_MHz": 0.194, "highest_NQR_line_MHz": 0.147}, "H7": {"Vzz_1e21_V_per_m2": 2.78, "asymmetry": 0.03, "isotope": "2H", "quadrupole_coupling_size_MHz": 0.192, "highest_NQR_line_MHz": 0.146}, "C1": {"Vzz_1e21_V_per_m2": -2.17, "asymmetry": 0.08}, "C2": {"Vzz_1e21_V_per_m2": 3.36, "asymmetry": 0.23}, "C3": {"Vzz_1e21_V_per_m2": 3.1, "asymmetry": 0.16}, "C4": {"Vzz_1e21_V_per_m2": 2.77, "asymmetry": 0.09}, "C5": {"Vzz_1e21_V_per_m2": 2.47, "asymmetry": 0.25}, "C6": {"Vzz_1e21_V_per_m2": 3.1, "asymmetry": 0.35}, "C7": {"Vzz_1e21_V_per_m2": 0.54, "asymmetry": 0.49}, "O1": {"Vzz_1e21_V_per_m2": 12.5, "asymmetry": 0.14, "Vzz_axis": "towards a neighbouring S", "isotope": "17O", "quadrupole_coupling_size_MHz": 7.75, "highest_NQR_line_MHz": 2.32}, "O2": {"Vzz_1e21_V_per_m2": 12.5, "asymmetry": 0.12, "Vzz_axis": "towards a neighbouring S", "isotope": "17O", "quadrupole_coupling_size_MHz": 7.75, "highest_NQR_line_MHz": 2.32}, "O3": {"Vzz_1e21_V_per_m2": 12.6, "asymmetry": 0.22, "Vzz_axis": "towards a neighbouring S", "isotope": "17O", "quadrupole_coupling_size_MHz": 7.82, "highest_NQR_line_MHz": 2.32}, "S": {"Vzz_1e21_V_per_m2": -2.13, "asymmetry": 0.61, "isotope": "33S", "quadrupole_coupling_size_MHz": 3.58, "highest_NQR_line_MHz": 1.9}}}, "ground_state": {"method": "r²SCAN+rVV10", "program": "dft", "energy_above_hull_meV_per_atom": 230, "magnetic_order": "none"}, "notes_on_the_results": {"notes": ["By Löwdin's projections, O1's p orbital along the axis of Vzz holds 1.45 electrons, and the two across it 1.79 each on average; O2's p orbital along the axis of Vzz holds 1.46 electrons, and the two across it 1.78 each on average; O3's p orbital along the axis of Vzz holds 1.45 electrons, and the two across it 1.77 each on average. These counts move charge from anions to cations, so they compare only between sites with like neighbours, and to about 0.03 electron. In our tests such counts followed large changes of a gradient, but not always those of about 10%.", "Where the asymmetry is near 1, Vzz's sign and axis say little.", "The remaining notes are on the crystal's structure and ground state.", "Its volume ends 5% smaller than in the measured structure from which it began. The calculation leaves out thermal and zero-point expansion."]}, "run_times": {"this_property": ["r²SCAN+rVV10 single point with electric field gradients (76 atoms, 60 k-points): 35 s on 16 vCPUs (AMD EPYC).", "r²SCAN+rVV10 single point (76 atoms, 60 k-points): 46 s on 16 vCPUs (AMD EPYC).", "Together these used 22 vCPU-minutes."]}}